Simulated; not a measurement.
{"formula": "Li2Pt3B", "space_group": "P4_332", "property": "relaxed structure and ground state", "method": {"name": "RPBE", "program": "dft", "in_general": "The crystal is relaxed with density functional theory in a plane-wave PAW code, using RPBE, a GGA functional, with spin. DFT starts from a learned potential's guess (PET-MAD or PET-OMat) where that lies near the starting structure, and from the starting structure too where the guess goes far. A few collinear magnetic orders are tried wherever a moment survives, and the relaxation keeps the starting symmetry unless such an order lowers it. All this is at 0 K, for perfectly ordered crystals, without zero-point energy, spin–orbit coupling, a Hubbard U or long-range dispersion forces."}, "structure": {"cell": {"a": 6.878}, "sites": [["Li", "8c", 0.4458, 0.4458, 0.4458], ["Pt", "12d", 0.125, 0.6895, 0.5605], ["B", "4a", 0.125, 0.125, 0.125]], "relaxed_in": "RPBE", "starting_structure": "a measured one from the Crystallography Open Database", "before_relaxation": {"space_group": "P4_332", "cell": {"a": 6.755}, "sites": [["Li", "8c", 0.457, 0.457, 0.457], ["Pt", "12d", 0.125, 0.6921, 0.5579], ["B", "4a", 0.125, 0.125, 0.125]]}}, "values": {"volume_Å3_per_atom": 13.56, "density_g_per_cm3": 12.45, "formation_energy_eV_per_atom": -0.577, "band_gap_eV": 0.0, "magnetic_order": "none"}, "measured": ["Measured at an unlisted temperature: a = 6.755 Å (Eibenstein and Jung, Journal of Solid State Chemistry, 1997; COD 1511225). The relaxed volume is 5.6% larger. In the measured cell, the relaxed fractional coordinates put every atom within 0.14 Å of its measured place. One Pt atom's 2 nearest Li in the measured crystal lie at a mean of 2.63 Å, and in the relaxed one the same atoms lie at a mean of 2.80 Å. Either the calculation or the measurement may be at fault, since published coordinates are often much less sure than the cell."], "notes_on_the_results": {"notes": ["Relaxed Li₂Pt₃B: space group P4_332, 24 atoms in the primitive cell, 13.56 Å³ per atom, 12.45 g/cm³", "Neighbours: Li has 3 Li at 2.62 Å and 9 Pt (3 at 2.80, 3 at 2.85 and 3 at 2.88 Å). Pt has 2 B at 2.19 Å (149° apart), 6 Li (2 at 2.80, 2 at 2.85 and 2 at 2.88 Å) and 4 Pt at 2.80 Å. B has 6 Pt at 2.19 Å.", "Formation energy: −0.577 eV per atom, from bcc Li (space group Im-3m), fcc Pt (space group Fm-3m) and α-rhombohedral B (space group R-3m).", "Magnetism: no moments. No lower state came from starting with parallel spins.", "Band gap (RPBE): none, so it is a metal. The density of states at the Fermi level, averaged over about 0.1 eV, is 0.36 per eV per atom."]}, "run_times": {"this_calculation": ["RPBE single point, 5 runs (24 atoms): from 8 s (32 k-points, spin-polarised) to 16 s (7×7×7 k-mesh) on 4 vCPUs (AMD EPYC), summing to 59 s.", "RPBE relaxation (24 atoms, 128 k-points, 5 steps): 9 s on 16 vCPUs (Intel Xeon).", "RPBE single point with band energies (24 atoms, 128 k-points, bands at 48 k-points): 12 s on 16 vCPUs (AMD EPYC).", "Together these used 9.5 vCPU-minutes."]}}